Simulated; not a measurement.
{"formula": "FeAuO", "space_group": "Cm", "property": "Mössbauer parameters", "of": {"nucleus": "197Au"}, "method": {"name": "r²SCAN", "program": "dft", "known_error": "Those of linear gold(I) were 11 to 38% too small, and those of square-planar gold(III) up to 1.9 mm/s off, most of all where the measured one is near zero. These runs use the DFT code's usual PAW data, as the ground state did."}, "notes": ["The hyperfine field rests on the calculated magnetic order, leaves out its orbital and dipolar parts, which can be as large, and isn't given as a value. It has hardly been tested at this nucleus, and may be several times off.", "Spin–orbit coupling is left out, which can move the gradients at and beside Au. In our tests it moved some heavy elements' by next to nothing, and Bi's in Bi₂Se₃ by over half.", "The gradients are those of the magnetic state, whose order, uneven filling of the orbitals or slight distortion can give a site a gradient or an asymmetry that the structure's symmetry forbids.", "The remaining notes are on the crystal's structure and ground state.", "Without a U, r²SCAN can turn an insulating oxide or halide with moments into a metal.", "r²SCAN can give a metal moments that are too large, or that the real one lacks, and can choose the wrong order.", "r²SCAN puts the magnetic metals Cr, Fe and Co too low in energy beside many of their compounds, so this crystal's energy above the hull may be too high."], "caution": "Some of these results are doubtful; see the notes after them.", "structure": {"cell": {"a": 22.045, "b": 2.975, "c": 5.176, "beta": 93.99}, "sites": [["Fe", "2a", 0.0042, 0, 0.4961], ["Fe", "2a", 0.3666, 0, 0.5966], ["Fe", "2a", 0.5, 0, 0], ["Fe", "2a", 0.8668, 0, 0.129], ["Au", "2a", 0.165, 0, 0.2212], ["Au", "2a", 0.2732, 0, 0.9195], ["Au", "2a", 0.6653, 0, 0.7239], ["Au", "2a", 0.7712, 0, 0.4218], ["O", "2a", 0.0351, 0, 0.1788], ["O", "2a", 0.4141, 0, 0.952], ["O", "2a", 0.5333, 0, 0.6869], ["O", "2a", 0.9188, 0, 0.4673]], "relaxed_in": "r²SCAN", "starting_structure": "a calculated one from the Alexandria database"}, "values": {"sites": {"Au1": {"isomer_shift_mm_per_s": null, "quadrupole_splitting_mm_per_s": 1.43, "Vzz_1e21_V_per_m2": 13.5, "asymmetry": 0.05, "Vzz_axis": "along a (towards a neighbouring O)", "contact_hyperfine_field_T": null}, "Au2": {"isomer_shift_mm_per_s": null, "quadrupole_splitting_mm_per_s": 0.22, "Vzz_1e21_V_per_m2": 2.0, "asymmetry": 0.42, "Vzz_axis": "at 55° to its shortest bond (to Fe)", "contact_hyperfine_field_T": null}, "Au3": {"isomer_shift_mm_per_s": null, "quadrupole_splitting_mm_per_s": 1.47, "Vzz_1e21_V_per_m2": 13.9, "asymmetry": 0.01, "Vzz_axis": "towards a neighbouring O", "contact_hyperfine_field_T": null}, "Au4": {"isomer_shift_mm_per_s": null, "quadrupole_splitting_mm_per_s": -0.31, "Vzz_1e21_V_per_m2": -2.9, "asymmetry": 0.22, "Vzz_axis": "along a", "contact_hyperfine_field_T": null}}}, "ground_state": {"method": "r²SCAN", "program": "dft", "energy_above_hull_meV_per_atom": 202, "magnetic_order": "ferrimagnetic"}, "notes_on_the_results": {"notes": ["The parameters are for atoms at rest. Velocities are for the γ ray of 77.3 keV. The splitting has the sign of eQVzz, for the ground level's tabulated quadrupole moment Q of +547 mb (Stone, IAEA, INDC(NDS)-0833, 2021). A site's number counts its element's sites in the structure's order.", "At Au1 the isomer shift comes out as −0.20 mm/s.", "At Au1 the calculation gives a contact hyperfine field of −12.2 T, counted as positive along the crystal's net spin moment.", "At Au2 the isomer shift comes out as +0.95 mm/s.", "At Au2, a coarser mesh of k-points changes the quadrupole splitting by 0.05 mm/s.", "At Au2 the calculation gives a contact hyperfine field of −146.1 T, counted as positive along the crystal's net spin moment.", "At Au3 the isomer shift comes out as −0.13 mm/s.", "At Au3 the calculation gives a contact hyperfine field of −18.5 T, counted as positive along the crystal's net spin moment.", "At Au4 the isomer shift comes out as +0.97 mm/s.", "At Au4, a coarser mesh of k-points changes the quadrupole splitting by 0.05 mm/s.", "At Au4 the calculation gives a contact hyperfine field of −116.2 T, counted as positive along the crystal's net spin moment.", "By Löwdin's projections in the DFT code, Au1's d orbitals hold 9.80 electrons, and dxy + dx²−y² − (dxz + dyz)/2 − dz² is −0.02, with z along the axis of Vzz; Au3's d orbitals hold 9.80 electrons, and dxy + dx²−y² − (dxz + dyz)/2 − dz² is −0.02, with z along the axis of Vzz; Au4's d orbitals hold 9.73 electrons, and dxy + dx²−y² − (dxz + dyz)/2 − dz² is +0.03, with z along the axis of Vzz. These counts move charge from anions to cations, so they compare only between sites with like neighbours, and to about 0.03 electron. A positive imbalance makes Vzz more positive, but uneven p orbitals, which aren't counted, often outweigh it.", "The isomer shift is against a source in Pt, from the density at the nucleus by a straight line that is fitted to the measured shifts of 12 sites. It misses those by nearly a fifth of their range, so the shift isn't given as a value.", "The remaining notes are on the crystal's structure and ground state.", "The crystal's relaxation began in space group Cm with 6 atoms in the primitive cell, and didn't keep that symmetry."]}, "run_times": {"this_property": ["r²SCAN single point with electric field gradients (24 atoms, 600 k-points, spin-polarised): 7.5 min on 60 vCPUs (Intel Xeon).", "r²SCAN single point with electric field gradients on a coarser k-mesh as a check (24 atoms, 280 k-points, spin-polarised): 7.0 min on 16 vCPUs (Intel Xeon).", "r²SCAN single point (24 atoms, 256 k-points, spin-polarised): 9.7 min on 16 vCPUs (AMD EPYC).", "Together these used 12 vCPU-hours."]}}